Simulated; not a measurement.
{"step": "Al(CH3CH(CH2)CH3)2* + TiI4* → Al(CH3CH(CH2)CH3)2I* + TiI3*", "abbreviations": {"CH3CH(CH2)CH3": "isobutyl, C4H9"}, "face": "γ-TiAl(110)", "about": "Part of a network of reactions for the thermal atomic layer deposition of TiAl on itself. The slab was cut from the crystal at rev-vdW-DF2's lattice (a = 2.808, c = 4.064 Å), and is 8.4 Å thick, with its lowest 57% of atoms held and Al outermost. Its indices are those of the usual four-atom cell, whose a is √2 times that one. In rev-vdW-DF2 it had the lowest surface energy, by only 1 to 3%, of 8 endings of 5 low-index faces that aren't polar, each in its smallest cell, at chemical potentials midway between those of the film's equilibria with its two neighbouring solids. In rev-vdW-DF2's tests of this slab with Cl, CO and an adatom, a finer k-mesh than the energies' moved an energy of adsorption by up to 0.02 eV (1.3%), a wider cell (where the site was the same) by 0.02 eV (1.4%), and more held layers by 0.09 eV (6.0%), where the percentages are of those energies' mean size. The film is taken to be this form of the crystal, though it may grow in another, or be amorphous. The clean slab has no moment in rev-vdW-DF2, but r²SCAN+rVV10 has a magnetic state that is 5 meV an atom lower, which isn't used.", "method": "Plane-wave PAW DFT in our DFT code. rev-vdW-DF2 made the structures and vibrations, from starts that learned potentials proposed, and r²SCAN+rVV10, optB88-vdW and RPBE are single points on those structures. optB88-vdW is close kin to rev-vdW-DF2, so their agreement shows little, and RPBE has no dispersion, so it binds large fragments too weakly. A star marks what is adsorbed. Each fragment is alone in its cell on a clean face, where a film that grows is crowded and rough. Energies are electronic, with no zero-point energy unless they say so. The slab is Al64Ti48, with its lowest 64 atoms held, in a cell of 1.83 nm² by 27.5 Å, with a dipole correction. Its k-mesh is 2×2 shifted for structures and 2×2 shifted for energies, which are extrapolated from a Gaussian smearing of 0.2 eV. Each energy had a search for lower electronic states. rev-vdW-DF2's also tested for a magnet, and the other methods have spin only where it found one. Wavenumbers are with the slab held still, so by the reduced mass the stretch of a bond to one of its atoms is too low, by up to about half where that atom is much the lighter. Reactants and products are each at their lowest found, and apart, from runs that aren't among those timed here. For a metal complex that any cycle doses, a whole silane, H2, O2, O3 and N2O, that is only among the forms in which it lands from the gas. Atoms count as bonded within 1.22 times the sum of their covalent radii plus 0.1 Å, and hollows of different stacking aren't told apart.", "search": "The learned potential PET-MAD began 18 scans and 40 guesses with the bonds half made, and refined the lowest, which it also tried at 24 other places. Another learned potential climbed from 32 copies of the lowest tops. DFT tried 3 of the lowest paths, and a lower one may exist. Moves between sites and conformers are taken to be faster than the step. One calculator jumped between all these structures, which is the likely cause of any warning on its trajectory's energy.", "known_errors": ["Against 15 barriers of small molecules on Ru, Rh, Ir and NiAl, derived from measurements (three are those of functionals that match molecular beams, one of them RPBE), the mean absolute error was 0.41 eV (46% of the mean size) in rev-vdW-DF2, 0.50 (55%) in r²SCAN+rVV10, 0.35 (39%) in optB88-vdW and 0.16 (18%) in RPBE. On average rev-vdW-DF2 put the 7 from the gas 0.56 eV (77%) too low, the 5 splittings on the surface 0.29 eV (31%) too low and the 3 recombinations 0.28 eV (22%) too high. In rev-vdW-DF2, 29 differences between them of over 0.2 eV (0.87 on average) were 58% off, and 86% had the right sign. So rev-vdW-DF2 missed our pass mark (0.2 eV and 25%, with differences under 50% off and 85% right in sign). RPBE met it. Trends between faces are barely tested. No measured case had a halogen, a precursor or a large ligand, or was on Mo or a silicide.", "In all 26 whole reactions that were checked against tabulated enthalpies (of metal halides, carbonyls and RuO₄), all four methods put the way from the gaseous precursor to the film too far uphill, by a mean 1.6 to 1.9 eV a molecule (47% to 57% of the mean size). Their spread doesn't show this error, and how it's shared among the steps is unknown.", "A random 162 steps were searched again on PET-MAD alone, about three times as hard and from another seed. In rev-vdW-DF2 its top was over 0.1 eV lower (about 14% of a typical barrier) in 24, and that much higher in 11. Only 10 of the lower ones were converged saddles that lead to the products, and those were at most 0.5 eV lower.", "As a test of the program alone, VASP made r²SCAN+rVV10 single points on the same structures for 1099 steps of smaller fragments without spin. Its barriers differed from our DFT code's by a mean 0.004 eV (0.6% of their mean size), and by at most 0.03."], "outcome": "In DFT a rough band between a minimum of the reactants and one of the products showed no saddle above both, so the top is the highest minimum on it.", "top_above_the_reactants_eV": {"rev-vdW-DF2": -1.44, "r²SCAN+rVV10": -1.61, "optB88-vdW": -1.34, "RPBE": -0.71, "range": "0.90 eV, 71% of their mean size (0.27 eV without RPBE)"}, "reaction_energy_eV": {"rev-vdW-DF2": -1.41, "r²SCAN+rVV10": -1.57, "optB88-vdW": -1.28, "RPBE": -0.91, "range": "0.66 eV, 51% of their mean size (0.29 eV without RPBE)", "signs": "agree"}, "rates": {"about": "By transition-state theory, at kT/h over the highest in free energy of the top and the two sides, with no tunnelling, diffusion or count of equivalent paths. Where two fragments meet, a constant is per site, and is to be multiplied by both coverages. The adsorbate's atoms vibrate harmonically on a rigid slab, with imaginary modes and those under 50 cm⁻¹ raised to that, which understates the entropy of what is loosely bound.", "°C": [200, 300, 400], "forward": "In every method its free energy only falls, so it's at the theory's ceiling of kT/h, about 1e13 per s.", "backward": {"rev-vdW-DF2_zero_point_change_to_the_top_eV": -0.01, "rev-vdW-DF2_prefactor_over_the_top_at_300_°C_per_s": "6.8e+12", "log10_rate_constant_per_s": {"rev-vdW-DF2": [-1.1, 1.5, 3.4], "r²SCAN+rVV10": [-2.9, 0.1, 2.2], "optB88-vdW": [0.2, 2.6, 4.4], "RPBE": [4.1, 5.9, 7.1], "range": [7.0, 5.8, 4.9], "range_without_RPBE": [3.1, 2.5, 2.2]}}}, "in_rev-vdW-DF2": {"apart": {"Al(CH3CH(CH2)CH3)2*": "Al to 3 Al and 1 Ti; C to 1 Al", "TiI4*": "I to 1 Al (×3)", "Al(CH3CH(CH2)CH3)2I*": "Al to 3 Al and 1 Ti; C to 1 Al; I to 1 Al", "TiI3*": "Ti to 4 Al and 1 Ti; I to 1 Al (×3)"}, "along_the_path": {"before": {"eV_against_the_top_on_the_structures_mesh": -0.19, "parting_Ti28–I32_Å": 2.89, "forming_Al1–I32_Å": 4.54, "bonded": "Al to 3 Al and 1 Ti; C to 1 Al; Ti to 4 Al and 1 Ti; I to 1 Al (×4)"}, "top": {"eV_against_the_top_on_the_structures_mesh": 0.0, "parting_Ti28–I32_Å": 4.02, "forming_Al1–I32_Å": 3.08, "bonded": "Al to 3 Al and 1 Ti; C to 1 Al; Ti to 4 Al and 1 Ti; I to 1 Al (×3); I to 2 Al"}, "after": {"eV_against_the_top_on_the_structures_mesh": 0.0, "parting_Ti28–I32_Å": 4.02, "forming_Al1–I32_Å": 3.08, "bonded": "Al to 3 Al and 1 Ti; C to 1 Al; Ti to 4 Al and 1 Ti; I to 1 Al (×3); I to 2 Al"}}, "at_the_top": {"bonds_to_the_slab_Å": {"Al1–Al(s)": [2.61, 2.9, 3.12], "Al1–Ti(s)": [2.83], "C2–Al(s)": [2.31], "Ti28–Ti(s)": [2.7], "Ti28–Al(s)": [2.84, 2.92, 2.93, 3.03], "I29–Al(s)": [2.79], "I30–Al(s)": [2.81], "I31–Al(s)": [2.86], "I32–Al(s)": [2.89, 2.96]}, "own_bonds_Å": {"Al1–C2": 2.18, "C2–C5": 1.54, "C5–C7": 1.53, "C5–C11": 1.53, "Al1–C15": 2.01, "C15–C18": 1.53, "C18–C20": 1.53, "C18–C24": 1.53, "Ti28–I29": 2.81, "Ti28–I30": 2.83, "Ti28–I31": 2.74, "Al1–I32": 3.08}, "bader_charge_e": -1.78, "bader_charges_e": {"Al1": 1.29, "C2": -0.82, "C5": 0.09, "C7": 0.02, "C11": 0.01, "C15": -0.64, "C18": 0.08, "C20": 0.02, "C24": 0.02, "Ti28": 1.03, "I29": -0.64, "I30": -0.61, "I31": -0.6, "I32": -0.65}, "work_function_eV": {"clean": 4.27, "with_it": 4.32}, "d_band_centre_of_the_bonded_atoms_when_clean_eV": 1.13, "moment_of_the_cell_μB": 0.41, "largest_move_of_a_slab_atom_Å": 0.18, "wavenumbers_cm-1": "19 25 32 46 48 52 55 62 65 68 74 74 76 79 85 88 96 104 109 122 136 138 174 179 192 197 226 229 233 251 255 279 307 353 378 383 395 428 506 563 598 623 805 810 883 901 919 934 941 946 996 999 1049 1058 1126 1143 1155 1170 1179 1205 1261 1273 1295 1303 1338 1346 1355 1363 1366 1383 1425 1427 1432 1433 1444 1445 1450 1451 2601 2790 2878 2898 2899 2916 2925 2927 2930 2941 2956 2986 2986 2991 2992 3001 3002 3002", "structure_Å": "Al1 0.00 0.00 1.56; C2 1.62 1.18 2.42; H3 2.35 1.91 2.01; H4 0.83 1.87 2.78; C5 2.33 0.54 3.64; H6 1.67 -0.23 4.08; C7 2.59 1.60 4.71; H8 3.08 1.17 5.59; H9 3.25 2.39 4.31; H10 1.66 2.08 5.04; C11 3.64 -0.15 3.24; H12 3.46 -0.98 2.53; H13 4.14 -0.59 4.12; H14 4.34 0.57 2.78; C15 -1.25 0.13 3.14; H16 -1.32 1.23 3.27; H17 -0.71 -0.24 4.03; C18 -2.66 -0.45 3.11; H19 -3.08 -0.32 2.07; C20 -3.63 0.34 4.00; H21 -4.65 -0.06 3.93; H22 -3.65 1.40 3.72; H23 -3.31 0.27 5.05; C24 -2.72 -1.94 3.43; H25 -3.76 -2.31 3.40; H26 -2.14 -2.55 2.72; H27 -2.31 -2.13 4.43; Ti28 1.75 -6.57 1.50; I29 3.94 -5.48 2.88; I30 2.35 -9.03 2.76; I31 -0.67 -6.51 2.80; I32 0.93 -2.77 2.54; Ti(s) -0.46 0.14 -1.22; Al(s) -0.43 2.63 -0.05; Al(s) -0.59 -2.38 0.02; Al(s) 1.92 1.05 0.14; Ti(s) 1.70 -6.44 -1.19; Al(s) -0.69 -7.35 0.07; Al(s) 1.79 -3.92 0.03; Al(s) 1.56 -9.00 0.06; Al(s) 4.08 -5.50 0.10"}}, "notes": ["TiI4* is taken as it lands from the gas, with no full bond from its Ti to the slab. A form with one may be much lower, and may be the one in which it lands on another face.", "Whatever has over nine atoms other than H is in a wider cell than the rest. Each energy is taken against its own cell's clean slab.", "In rev-vdW-DF2, r²SCAN+rVV10, optB88-vdW, RPBE the top lies below the reactants or the products, so the barrier is only the rise to the higher of those."], "doubts": ["Some of these results are doubtful; see the notes after them."], "notes_on_the_results": {"doubts": ["TiI4* has a moment, but r²SCAN+rVV10 would make the whole slab a magnet. So that method ran without spin, and its energy includes rev-vdW-DF2's change with spin, of -0.06 eV.", "TiI4* has a moment in RPBE that differs from rev-vdW-DF2's by over 2 μB, so that energy may include the slab's own magnetism.", "The top has a moment, but r²SCAN+rVV10 would make the whole slab a magnet. So that method ran without spin, and its energy includes rev-vdW-DF2's change with spin, of -0.01 eV.", "The top has a moment in RPBE that differs from rev-vdW-DF2's by over 2 μB, so that energy may include the slab's own magnetism.", "The top had the program's warning on its electronic state: unconfirmed state.", "The minimum just before the top, with the reactants side by side, lies 1.63 eV below them apart, so the barrier from there is that much higher."]}, "run_times": ["a search for a fragment's poses with the learned potential PET-MAD (139 atoms): 1,847 s on 16 vCPUs (Intel Xeon).", "a search for a step's saddles with the learned potential PET-MAD (144 atoms): 1,904 s on 16 vCPUs (Intel Xeon).", "rev-vdW-DF2 search for a saddle and its ends in our DFT code, with the learned potential PET-MAD choosing the steps, 2 runs (144 atoms): 7,324 to 8,549 s each on 16 vCPUs (Intel Xeon).", "rev-vdW-DF2 relaxation of a slab in our DFT code (112 atoms): 58 s on 16 vCPUs (AMD EPYC).", "rev-vdW-DF2 single point on a slab in our DFT code, with a search for lower electronic states, 4 runs (112 to 144 atoms): 32 to 537 s each on 16 vCPUs (AMD EPYC).", "r²SCAN+rVV10 single point on a slab in our DFT code, with a search for lower electronic states, 2 runs (112 to 144 atoms): 96 to 473 s each on 16 vCPUs (AMD EPYC, Intel Xeon).", "optB88-vdW single point on a slab in our DFT code, with a search for lower electronic states, 2 runs (112 to 144 atoms): 53 to 993 s each on 16 vCPUs (AMD EPYC).", "RPBE single point on a slab in our DFT code, with a search for lower electronic states, 2 runs (112 to 144 atoms): 35 to 3,283 s each on 16 vCPUs (AMD EPYC, Intel Xeon).", "searches for saddles and their ends with a learned potential, and not DFT (144 atoms): 15 s on one shared H100.", "rev-vdW-DF2 force constants of an adsorbate by finite differences in our DFT code, 6 runs (144 atoms): 1,451 to 7,453 s each on 16 vCPUs (AMD EPYC, Intel Xeon)."]}